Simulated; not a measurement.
{"fragment": "SiClI", "formula": "SiClI", "face": "ZrSi₂(021)", "about": "Part of a network of reactions for the thermal atomic layer deposition of ZrSi2 on itself. The slab was cut from the crystal at rev-vdW-DF2's lattice (a = 3.698, b = 14.789, c = 3.674 Å), and is 8.9 Å thick, with its lowest 56% of atoms held and Si outermost. In rev-vdW-DF2 it had the lowest surface energy, by only 2.8%, of 36 endings of 9 low-index faces that aren't polar, each in its smallest cell, at chemical potentials midway between those of the film's equilibria with its two neighbouring solids. In rev-vdW-DF2's tests of this slab with Cl, CO and an adatom, a finer k-mesh than the energies' moved an energy of adsorption by up to 0.02 eV (1.3%), a wider cell (where the site was the same) by 0.03 eV (2.3%), and more held layers by 0.10 eV (7.1%), where the percentages are of those energies' mean size. By rev-vdW-DF2's static energies this ending would take up more Si even at the film's Si-poor limit, so a lone fragment here binds to a face that would probably be partly covered.", "method": "Plane-wave PAW DFT. rev-vdW-DF2 made the structures and vibrations, from starts that learned potentials proposed, and r²SCAN+rVV10, optB88-vdW and RPBE are single points on those structures. optB88-vdW is close kin to rev-vdW-DF2, so their agreement shows little, and RPBE has no dispersion, so it binds large fragments too weakly. A star marks what is adsorbed. Each fragment is alone in its cell on a clean face, where a film that grows is crowded and rough. Energies are electronic, with no zero-point energy unless they say so. The slab is Zr18Si36, with its lowest 30 atoms held, in a cell of 0.92 nm² by 25 Å, with a dipole correction. Its k-mesh is 2×2 shifted for structures and 3×3 for energies, which are extrapolated from a Gaussian smearing of 0.2 eV. Each energy had a search for lower electronic states. rev-vdW-DF2's also tested for a magnet, and the other methods have spin only where it found one. Free molecules and solids were relaxed in rev-vdW-DF2 too, in cells and meshes of their own, and each method has one cutoff for them and the slab. Atoms count as bonded within 1.22 times the sum of their covalent radii plus 0.1 Å, and hollows of different stacking aren't told apart. Wavenumbers are with the slab held still, so by the reduced mass the stretch of a bond to one of its atoms is too low, by up to about half where that atom is much the lighter.", "search": "The learned potential PET-MAD relaxed 112 starts, which were made by docking it at random sites. It then tried 64 changes to the lowest. Another learned potential relaxed 144 more starts. DFT relaxed 5 of the proposed structures.", "known_errors": ["Against 9 binding energies of H, O and small molecules on Ru, Rh and Ir, derived from measurements, the mean absolute error was 0.33 eV (29% of the mean size) in rev-vdW-DF2, 0.49 (43%) in r²SCAN+rVV10, 0.33 (29%) in optB88-vdW and 0.29 (25%) in RPBE. In rev-vdW-DF2, all of them were too strong. RPBE's error is mostly that of NH₃ and two alkanes, which it binds too weakly or not at all. In rev-vdW-DF2, 7 differences between them of over 0.2 eV (0.61 on average) were 25% off, and 100% had the right sign. So rev-vdW-DF2 missed our pass mark (0.2 eV and 25%, with differences under 50% off and 85% right in sign). Trends between faces are barely tested. No measured case had a halogen, a precursor or a large ligand, or was on Mo or a compound.", "A random 75 early fragments were searched again, about three times as hard and from another seed. In rev-vdW-DF2 that found a state over 0.1 eV lower (3% of a mean formation energy) in 6 of them, by at most 0.8 eV. The larger ones among them had had about 50 to 65 starts on PET-MAD, where later ones have 112."], "first_starts_that_became_something_else_on_PET-MAD": {"SiCl* + I*": 16, "SiI* + Cl*": 6, "Cl* + I* + Si*": 3}, "formation_energy_eV": {"reaction": "HCl(g) + SiH4(g) + HI(g) → SiClI* + 3 H2(g)", "rev-vdW-DF2": -2.58, "r²SCAN+rVV10": -2.67, "optB88-vdW": -2.56, "RPBE": -1.73, "range": "0.94 eV, 39% of their mean size (0.11 eV without RPBE)", "signs": "agree"}, "in_rev-vdW-DF2": {"bonded": "Si to 2 Si and 1 Zr", "bonds_to_the_slab_Å": {"Si2–Si(s)": [2.39, 2.39], "Si2–Zr(s)": [3.3]}, "own_bonds_Å": {"Cl1–Si2": 2.1, "Si2–I3": 2.54}, "bader_charge_e": -0.27, "bader_charges_e": {"Cl1": -0.74, "Si2": 0.89, "I3": -0.42}, "work_function_eV": {"clean": 4.95, "with_it": 5.03}, "d_band_centre_of_the_bonded_atoms_when_clean_eV": 1.29, "largest_move_of_a_slab_atom_Å": 0.11, "wavenumbers_cm-1": "30 35 55 58 104 164 274 298 481", "poses_and_their_eV_above_it_on_the_structures_mesh": [["Si to 2 Si and 1 Zr; I to 1 Zr", -0.04], ["Si to 2 Si and 1 Zr", 0.0], ["Si to 2 Si and 1 Zr; I to 1 Zr", 0.03], ["Cl to 1 Zr; Si to 2 Si and 2 Zr", 0.07], ["Si to 1 Si and 1 Zr; I to 1 Si and 1 Zr", 0.11]], "structure_Å": "Cl1 0.00 0.00 2.59; Si2 1.25 -0.84 1.12; I3 3.00 -2.02 2.53; Zr(s) 3.10 -2.09 -1.30; Si(s) 0.41 -2.42 -0.46; Si(s) 2.40 0.54 -0.46"}, "run_times": ["a search for a fragment's poses with the learned potential PET-MAD (57 atoms): 218 s on 16 vCPUs (AMD EPYC).", "relaxations with a learned potential, and not DFT (57 atoms): 10 s on one shared H100.", "rev-vdW-DF2 relaxation of a slab, 6 runs (54 to 57 atoms): 18 to 116 s each on 16 vCPUs (AMD EPYC, Intel Xeon).", "rev-vdW-DF2 single point on a slab, with a search for lower electronic states, 4 runs (54 to 57 atoms): 11 to 377 s each on 16 vCPUs (AMD EPYC, Intel Xeon).", "r²SCAN+rVV10 single point on a slab, with a search for lower electronic states, 2 runs (54 to 57 atoms): 105 to 117 s each on 16 vCPUs (AMD EPYC, Intel Xeon).", "optB88-vdW single point on a slab, with a search for lower electronic states, 2 runs (54 to 57 atoms): 17 to 50 s each on 16 vCPUs (AMD EPYC, Intel Xeon).", "RPBE single point on a slab, with a search for lower electronic states, 2 runs (54 to 57 atoms): 16 to 24 s each on 16 vCPUs (AMD EPYC, Intel Xeon).", "rev-vdW-DF2 force constants of an adsorbate by finite differences in the DFT code (57 atoms): 124 s on 16 vCPUs (AMD EPYC)."]}